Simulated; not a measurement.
{"formula": "GeP2Se6", "space_group": "R3", "property": "spin–orbit splittings at the band edges", "method": {"name": "r²SCAN with spin–orbit coupling", "program": "dft", "known_error": "In our tests on 11 semiconductors with no atom heavier than tellurium, r²SCAN's split-off energies were typically 5% under the measured ones (in Carrier and Wei, arXiv:cond-mat/0403409), while its gaps are usually too narrow, and its spin splittings have had only one test against measurement (Sakano et al., arXiv:1205.3005)."}, "notes": ["The bands, and so the gap, were made self-consistent with spin–orbit coupling, with no atom moved.", "Coordinates of k are in the reciprocal axes of the conventional cell."], "caution": "Some of these results are doubtful; see the notes after them.", "values": {"r²SCAN_gap_without_the_coupling_eV": 0.61, "r²SCAN_gap_with_the_coupling_eV": 0.57, "valence_top_at": "near k = (0.31, 0.31, 0.35)", "conduction_bottom_at": "Γ", "valence_spin_splitting_meV": 73, "conduction_spin_splitting_meV": 0, "conduction_spin_splitting_coefficient_α_eV_Å": 0.21}, "structure": {"cell": {"a": 6.245, "c": 19.825}, "sites": [["Ge", "3a", 0, 0, 0], ["P", "3a", 0, 0, 0.2759], ["P", "3a", 0, 0, 0.3878], ["Se", "9b", 0.0048, 0.3181, 0.084], ["Se", "9b", 0.005, 0.6907, 0.9147]], "relaxed_in": "r²SCAN+rVV10", "starting_structure": "a calculated one from the Alexandria database"}, "ground_state": {"method": "r²SCAN+rVV10", "program": "dft", "energy_above_hull_meV_per_atom": 5, "magnetic_order": "none"}, "notes_on_the_results": {"notes": ["r²SCAN's gap with the coupling, 0.57 eV, is well under HSE06's with spin–orbit coupling, 1.00, which can make the spin splittings many times too large.", "Without the coupling, neither edge is a threefold level that lies clear of the other bands, so no split-off energy is given.", "Spins at the valence edge: the band's two branches lie 73 meV apart. The edge is a valley away from the k-points at which time reversal makes them meet, so it has no linear coefficient.", "Spins at the conduction edge: the band's two branches lie within 1 meV of each other. Near Γ they part by 2αk, with a linear coefficient α of 0.21 eV Å across [0 0 1] and 0.08 along it. The spins mix Rashba's pattern with a radial one. Their component along any one axis makes up at most 47% of their squared length, with each direction of k weighted by its splitting squared. Rashba's pattern makes up 25% of the spins' squared length, with the same weights.", "The remaining notes are on the crystal's structure and ground state.", "At its size, the gap in r²SCAN+rVV10 is typically 20 to 40% too narrow, by our tests, and can be under half the real one."]}, "run_times": {"this_property": ["r²SCAN single point, 2 runs (9 atoms): 10 s (50 k-points) and 25 s (196 k-points) on 4 vCPUs (AMD EPYC).", "r²SCAN single point with band energies (9 atoms, 100 k-points, bands at 113 k-points): 13 s on 16 vCPUs (AMD EPYC).", "r²SCAN single point with band energies (9 atoms, 100 k-points, bands at 18 k-points): 18 s on 4 vCPUs (AMD EPYC).", "r²SCAN+SOC single point with band energies (9 atoms, 81 k-points, with a search for the band edges over many further k-points): 29 s on 16 vCPUs (AMD EPYC).", "Together these used 15 vCPU-minutes."]}}